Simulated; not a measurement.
{"material": "amorphous Ge₂₂Sb₂₀Te₃₃Se₂₅", "nominal_atomic_percent": {"Ge": 22.0, "Sb": 20.0, "Se": 25.0, "Te": 33.0}, "how_its_cells_were_made": "A learned potential (a NEP) cooled 6 melts of about 100 atoms (starting temperature 1200 K) at 0.7 K/ps, under 0.3 GPa, and another, PET-MAD, annealed them. VASP, in r²SCAN+rVV10 without spin, then relaxed each glass's atoms and volume at 0 K. The melts were cooled under a load, which was chosen to bring six trial glasses near their measured densities. So fast a quench leaves more disorder than a real glass has, and the composition may really crystallise or unmix.", "cells": 6, "density": {"method": "The volume that VASP's r²SCAN+rVV10 gave after the learned potential's quench.", "known_error": "It was about 4% under the measured density in 32 chalcogenide glasses and films.", "g_per_cm3": 5.34}, "thermal_conductivity": {"method": "Calculated by the harmonic theory of Allen and Feldman, in r²SCAN+rVV10 without spin, by our plane-wave PAW DFT code. That relaxed each cell's atoms again at its volume, to 0.003 eV/Å, and found its force constants by perturbation theory, at 300 eV and Γ. They were interpolated to 4×4×4 wavevectors, with the long-ranged forces of the Born charges. A mode's diffusivity sums its couplings to the others by the heat flux, and we gave that sum's delta function a Gaussian's standard deviation of 0.31 to 0.33 meV, which is four spacings of the lower half of the modes. The modes have Bose–Einstein statistics, and the structure is frozen at every temperature. Anharmonicity, the long free paths of sound waves, any electrons' heat and a film's interfaces are left out.", "known_error": "It usually reads low, and it failed its check on changes. For about 35 chalcogenide glasses and films at room temperature, it gave a median of about 0.75 of the measured value, and 0.6 to 1.15 for eight in ten. Most bulk selenides read about 0.7, as did Ge₂Sb₂Te₅, the best-measured film, while one laboratory's films and two Te-rich glasses mostly read high. It followed the changes among bulk Ge–Ga–Se glasses, but among like tellurides it did worse than assuming none. Other temperatures are unchecked, and many such glasses soften or crystallise below 600 K.", "numerical_tests": "In tests on about ten chalcogenide cells, another k-point moved the value at 300 K by up to 4%, and the recommended 500 eV by about 1% at most. Leaving out the Born charges' forces lowered it by 2 to 6%. VASP's force constants, with our own sum, gave 7% more in one cell. Twice the atoms moved GeSe₂'s by −1 ± 3%.", "cautions": ["Some of these results are doubtful; see the notes after them."], "at_300_k_w_per_m_k": 0.155, "its_standard_error_over_the_cells": 0.005, "by_cell_at_300_k_w_per_m_k": {"1": 0.155, "2": 0.133, "3": 0.166, "4": 0.158, "5": 0.155, "6": 0.161}, "thermal_diffusivity_at_300_k_mm2_per_s": 0.123, "by_temperature_w_per_m_k": {"100 K": 0.143, "150 K": 0.15, "200 K": 0.153, "250 K": 0.154, "300 K": 0.155, "400 K": 0.155, "500 K": 0.156, "600 K": 0.156}, "notes_on_the_results": {"cautions": ["In cells 1 and 3, some interpolated modes away from Γ are imaginary, and are left out.", "In cell 1, halving or doubling the Gaussian changes the value at 300 K by 14%.", "In cell 1, halving or doubling the Gaussian changes the value at 100 K by 16%."]}}, "minimum_thermal_conductivity": {"method": "Cahill and Pohl's formula, for comparison, with the speeds of sound from Voigt's averages of VASP's r²SCAN+rVV10 elastic constants. For those a learned potential proposed how the ions follow a strain.", "known_error": "It reads high. For about 35 chalcogenides, the value at 300 K was a median 1.3 times the measured one, and 1.1 to 2.1 for eight in ten. Such cells' Young's moduli average about 14% under the measured ones, so the speeds are probably a little low.", "longitudinal_and_transverse_speeds_km_per_s": [2.29, 1.23], "at_300_k_w_per_m_k": 0.26, "at_high_temperature_w_per_m_k": 0.26}, "thermodynamics": {"method": "Our harmonic sums over the same r²SCAN+rVV10 modes of our DFT code, at constant volume.", "known_error": "They weren't checked against measurements. They leave out anharmonicity, expansion, the glass transition and the configurational entropy.", "heat_capacity_j_per_g_k": {"100 K": 0.191, "150 K": 0.216, "200 K": 0.227, "250 K": 0.233, "300 K": 0.236, "400 K": 0.239, "500 K": 0.241, "600 K": 0.242}, "vibrational_entropy_at_300_k_j_per_k_and_mole_of_atoms": 46.0, "zero_point_energy_mev_per_atom": 21.0}, "vibrations": {"method": "Our sums over the same harmonic r²SCAN+rVV10 modes and Allen–Feldman diffusivities of our DFT code, with the cells pooled. A participation ratio is 1 where all atoms share a mode's energy equally.", "known_error": "They weren't checked against measurements. In four cells of various glasses, VASP's wavenumbers agreed within about 5 cm⁻¹ (root mean square). So small a cell describes the lowest band poorly, and overstates a localised mode's participation ratio.", "columns": ["per cent of the modes", "their mean diffusivity in mm²/s", "per cent of the conductivity at 300 K", "their mean participation ratio at Γ", "per cent of the infrared intensity at Γ, by the Born charges of every cell"], "by_wavenumber_per_cm": {"0 to 20": [3.0, 0.495, 12.3, 0.38, 0.9], "20 to 40": [10.5, 0.285, 25.3, 0.46, 3.9], "40 to 60": [13.5, 0.198, 22.4, 0.48, 6.3], "60 to 80": [13.5, 0.141, 15.9, 0.46, 7.9], "80 to 100": [10.9, 0.1, 9.1, 0.39, 9.0], "100 to 120": [7.3, 0.069, 4.1, 0.27, 10.9], "120 to 140": [6.3, 0.05, 2.5, 0.18, 11.8], "140 to 160": [8.1, 0.049, 3.2, 0.21, 14.0], "160 to 180": [8.7, 0.044, 3.0, 0.19, 9.9], "180 to 200": [6.0, 0.027, 1.3, 0.12, 8.1], "200 to 220": [4.1, 0.013, 0.4, 0.07, 5.1], "220 to 240": [3.0, 0.007, 0.2, 0.05, 4.1], "240 to 260": [1.9, 0.005, 0.1, 0.04, 3.4], "260 to 280": [2.1, 0.004, 0.1, 0.04, 3.1], "280 to 300": [0.9, 0.003, 0.0, 0.04, 1.6], "300 to 320": [0.1, 0.0, 0.0, 0.02, 0.1]}}, "dielectric_response": {"method": "Perturbation theory in r²SCAN+rVV10 by our DFT code, on one shifted k-point, with the ions' part from the harmonic modes at Γ. One soft mode can dominate that part in a cell, so these are medians over every cell.", "known_error": "These weren't checked against measurements, and defect levels in a quenched cell's gap can inflate them. In 99 chalcogenide cells the electronic constant was a median 6% above that of a method in VASP, and the static one 9%. In every cell, the program warned that the k-points may be too few for this response.", "electronic_dielectric_constant": 14.9, "static_dielectric_constant": 34.6, "mean_born_charges_e": {"Ge": 2.28, "Sb": 3.22, "Se": -2.22, "Te": -1.81}}, "run_times": ["r²SCAN+rVV10 relaxation, perturbation theory with a field and Allen–Feldman sums in our DFT code, 6 runs (100 atoms): 1,031 to 2,773 s each on 16 vCPUs (AMD EPYC)."]}